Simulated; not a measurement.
{"formula": "RbBa2PtO4", "space_group": "I4/mmm", "property": "Bader charges", "method": {"name": "r²SCAN, with Bader's analysis of the density", "program": "our DFT code", "known_error": "In our tests on over 100 crystals, our DFT code's and VASP's mean charges of an element differed by 0.01 e in the median, and by about 0.3 e at most, in perchlorates, where our DFT code's match a calculation with all the electrons."}, "notes": ["A Bader charge is not an oxidation state: in a salt it's usually smaller, and in an alloy it also counts how the atoms share the space.", "Our own script averages the atoms' charges, and gives any maximum of the density on a bond between two like atoms of a non-metal or metalloid to those atoms.", "The values leave out spin–orbit coupling.", "The remaining notes are on the crystal's structure and ground state.", "The magnetic orders were compared without spin–orbit coupling, which is strong on Pt, and can change which is lowest.", "r²SCAN can choose the wrong magnetic order, or give one to a crystal that really has none."], "caution": "The crystal's structure or ground state is in some doubt; see the notes after the results.", "values": {"mean_charges_e": {"Rb": 0.79, "Ba": 1.56, "Pt": 0.96, "O": -1.22}, "mean_basin_volumes_Å3": {"Rb": 21.4, "Ba": 23.9, "Pt": 19.9, "O": 14.3}}, "structure": {"cell": {"a": 6.409, "c": 7.131}, "sites": [["Rb", "2a", 0, 0, 0], ["Ba", "4d", 0, 0.5, 0.25], ["Pt", "2b", 0, 0, 0.5], ["O", "8h", 0.2826, 0.2826, 0]], "relaxed_in": "r²SCAN", "starting_structure": "a calculated one from the Alexandria database"}, "ground_state": {"method": "r²SCAN", "program": "our DFT code", "energy_above_hull_meV_per_atom": 41, "magnetic_order": "antiferromagnetic"}, "notes_on_the_results": {"notes": ["The remaining notes are on the crystal's structure and ground state.", "Without a U, the gap in r²SCAN of a compound with moments on an open d shell can be several times too narrow.", "Spin–orbit coupling takes the ground state's largest spin moment from 0.41 to 0.25 μB."]}, "run_times": {"this_property": ["Our DFT code, r²SCAN single point with Bader charges (16 atoms, 360 k-points, spin-polarised): 27 s on 16 vCPUs (Intel Xeon)."]}}